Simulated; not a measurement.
{"formula": "ZrGeTeSe3", "space_group": "Cmc2_1", "property": "one free layer's structure and bands, and the energy to peel it off the crystal", "method": {"name": "r²SCAN+rVV10, with HSE06 for the gap that is marked so", "program": "dft", "known_error": "In our tests its exfoliation energies lay within the wide scatter of measurements for three crystals and 35% under the one measurement for a fourth, the gaps of 11 monolayers were on average a fifth narrower than tunnelling spectra give on a substrate (which itself narrows them), and the ionisation energies of three dichalcogenides were within 0.15 eV of the usual values on a substrate, so that with the narrow gaps their affinities came out 0.4 to 0.6 eV too large, while wide-gap BN's ionisation energy was 1.5 eV too small. Those tests were all without HSE06."}, "notes": ["X lies along the layer's a, and Y along its b.", "The layer's other figures leave out spin–orbit coupling.", "The shortest contact between the crystal's layers is Te–Se.", "The layer was relaxed with about 14 Å of vacuum between its images, keeping its symmetry, and wasn't tested for distortions or unstable vibrations. Its cell is converged to about 0.3% by its stress, with any steps made between relaxations in fixed cells.", "The space group and the ground state are the bulk crystal's, as are the sizes of the errors in the later notes, though their warnings about the method hold for the layer too.", "The remaining notes are on the crystal's structure and ground state.", "Without spin–orbit coupling, a narrow gap in r²SCAN+rVV10 of a compound of Sb, Te, Hg or Tl can be too wide as well as too narrow."], "caution": "Some of these results are doubtful; see the notes after them.", "values": {"exfoliation_energy_meV_per_Å2": 25.7, "exfoliation_energy_meV_per_atom": 85, "layer_band_gap_eV": 1.06, "layer_gap_is_direct": null, "layer_least_direct_gap_eV": 1.08, "layer_least_direct_gap_at": "a point 0.7 of the way from Γ to Y", "layer_band_gap_hse06_eV": 1.47, "layer_band_gap_with_spin_orbit_eV": 1.0, "layer_ionisation_energy_eV": 5.01, "layer_electron_affinity_eV": 3.95, "layer_magnetic_order": "none", "layer_thickness_between_outermost_nuclei_Å": 7.51, "layer_strain_when_freed_percent": {"least": -0.6, "greatest": -0.4}, "layer_spacing_in_the_crystal_Å": 7.69, "shortest_contact_between_layers_Å": 3.48}, "structure": {"free_layer": {"layer_group_in_its_standard_setting": "pm2_1n", "cell": {"a": 3.79, "b": 10.396, "gamma": 90.0}, "columns": ["element", "x", "y", "height_Å"], "atoms": [["Zr", 0.5, 0.5134, -1.507], ["Zr", 0.0, 0.0134, 1.507], ["Ge", 0.0, 0.213, -0.448], ["Ge", 0.5, 0.713, 0.448], ["Te", 0.0, 0.495, -3.753], ["Te", 0.5, 0.995, 3.753], ["Se", 0.0, 0.6939, -2.292], ["Se", 0.5, 0.2413, -2.031], ["Se", 0.5, 0.9373, -0.309], ["Se", 0.0, 0.4373, 0.309], ["Se", 0.0, 0.7413, 2.031], ["Se", 0.5, 0.194, 2.292]], "relaxed_in": "r²SCAN+rVV10"}, "bulk_crystal": {"cell": {"a": 3.804, "b": 15.383, "c": 10.462}, "sites": [["Zr", "4a", 0, 0.1511, 0], ["Ge", "4a", 0, 0.2743, 0.2037], ["Te", "4a", 0, 0.4945, 0.4735], ["Se", "4a", 0, 0.1233, 0.7315], ["Se", "4a", 0, 0.2285, 0.4286], ["Se", "4a", 0, 0.4026, 0.6769]], "relaxed_in": "r²SCAN+rVV10", "starting_structure": "a calculated one from the Open Quantum Materials Database"}}, "ground_state": {"method": "r²SCAN+rVV10", "program": "dft", "energy_above_hull_meV_per_atom": 21, "magnetic_order": "none"}, "notes_on_the_results": {"notes": ["The layer's gap comes out indirect, with its valence top at Γ and its conduction bottom at a point 0.8 of the way from Γ to Y, but by under 0.1 eV, too little for the method to settle.", "In HSE06, by the DFT code, at the same positions and without spin–orbit coupling, the layer's gap is 1.47 eV, direct or nearly so. The crystal's gap in HSE06 is 0.96 eV.", "In the DFT code's r²SCAN+rVV10, the layer's gap is 1.00 eV with spin–orbit coupling and 1.06 eV without."]}, "run_times": {"this_property": ["r²SCAN+rVV10 single point, 8 runs (12 atoms): from 19 s (10 k-points, cell with vacuum) to 48 s (120 k-points) on 4 vCPUs (AMD EPYC), summing to 5.1 min.", "r²SCAN+rVV10 single point, 2 runs (12 atoms, 120 k-points): 12 to 16 s each on 16 vCPUs (AMD EPYC).", "r²SCAN+rVV10 relaxation in a fixed cell, 4 runs (12 atoms, 24 k-points, cell with vacuum): from 15 s (5 steps) to 23 s (6 steps) on 16 vCPUs (AMD EPYC), summing to 72 s.", "r²SCAN+rVV10 single point with band energies, 6 runs (12 atoms, cell with vacuum): from 15 s (18 k-points, bands at 14 k-points) to 30 s (12 k-points, bands at 46 k-points) on 16 vCPUs (AMD EPYC), summing to 2.2 min.", "HSE06 single point with band energies (12 atoms, 10 k-points, bands at 1 k-point, cell with vacuum): 25 s on 32 vCPUs (AMD EPYC).", "HSE06 single point with band energies (12 atoms, 81 k-points, bands at 3 k-points): 51 s on 16 vCPUs (AMD EPYC).", "r²SCAN+rVV10+SOC single point with band energies (12 atoms, 10 k-points, bands at 14 k-points, cell with vacuum): 32 s on 16 vCPUs (AMD EPYC).", "Together these used 2.0 vCPU-hours."]}}